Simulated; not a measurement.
{"formula": "CoNi4Pd3", "space_group": "I4/mmm", "property": "relaxed structure and formation energy", "method": {"name": "r²SCAN", "program": "dft", "known_error": "On magnetic metals in our tests, it missed measured formation enthalpies by 0.08 eV per atom and volumes by 2% on average. Its competing phases and elements may have used any of our builds. Put on one zero, their energies agreed within 0.13 meV per atom in nine of ten, but about one magnetic run in fifty ended in another state."}, "notes": ["A learned potential took the relaxation's first steps, and DFT finished it. No distortion of lower symmetry was looked for, except any that an order of spins or orbitals brings, so the crystal may be unstable against one.", "The hull is built from a list of measured and predicted phases of these elements, in the same method. Most of those were relaxed by a learned potential and then loosely by DFT, which in a few left the potential's cell as it was.", "In our tests the cohesive energies of 22 transition metals missed by 0.4 eV per atom on average, and a compound carries its elements' errors in proportion.", "The states at the Fermi level are averaged over about 0.1 eV.", "A label such as Pd1 counts that element's sites, in the structure's order.", "The formation energy is relative to ferromagnetic fcc Co (lower in r²SCAN than its usual form), ferromagnetic fcc Ni and fcc Pd (ferromagnetic in r²SCAN, unlike the real metal; the moments lower that metal by about 10 meV per Pd atom).", "Our list of phases has no other structure of this formula, so none was compared.", "r²SCAN puts the magnetic metals Cr, Fe and Co too low in energy beside many of their compounds, so one that has been made can seem unstable, most of all where that element is among its competing phases. In our tests, the formation energies of CoSb, Co₂P, Zr₂Co, HfCo₂, FeGe, FeSi and Cr₃Si lay about 0.1 to 0.2 eV per atom above measured ones, but those of Pt's alloys with Cr or Fe (CrPt₃, FePt, FePt₃ and Fe₃Pt) lay about as far below.", "r²SCAN can give a metal moments that are too large, or that the real one lacks, and can choose the wrong order."], "structure": {"cell": {"a": 3.745, "c": 14.138}, "sites": [["Co", "2a", 0, 0, 0], ["Ni", "8g", 0, 0.5, 0.1202], ["Pd", "2b", 0, 0, 0.5], ["Pd", "4e", 0, 0, 0.2508]], "relaxed_in": "r²SCAN", "before_relaxation": {"source": "a calculated one from the Alexandria database", "space_group": "I4/mmm", "cell": {"a": 3.75, "c": 14.525}, "sites": [["Co", "2a", 0, 0, 0], ["Ni", "8g", 0, 0.5, 0.1202], ["Pd", "2b", 0, 0, 0.5], ["Pd", "4e", 0, 0, 0.2509]]}}, "values": {"formation_energy_eV_per_atom": 0.034, "energy_above_hull_meV_per_atom": 52, "cohesive_energy_eV_per_atom": 4.42, "band_gap_eV": 0.0, "states_at_fermi_level_per_eV_per_atom": 1.01, "unenhanced_sommerfeld_coefficient_mJ_per_K2_per_mol_of_atoms": 2.38, "density_g_per_cm3": 10.27, "volume_Å3_per_atom": 12.39, "magnetic_order": "ferromagnetic", "kind_of_order_is_decided_in_this_method": true, "net_moment_μB_per_formula_unit": 6.26, "dimensions_of_bonding": 3, "is_polar": false, "nearest_neighbours_Å": {"Co–Ni": 2.53, "Ni–Pd": 2.53}, "neighbours": {"Co": "8 Ni at 2.53 Å and 4 Pd at 2.65 Å [cuboctahedron]", "Ni": "2 Co at 2.53 Å, 6 Pd (2 at 2.53, 2 at 2.61 and 2 at 2.63 Å) and 4 Ni at 2.65 Å [cuboctahedron]", "Pd1": "8 Ni at 2.53 Å and 4 Co at 2.65 Å [cuboctahedron]", "Pd2": "8 Ni (4 at 2.61 and 4 at 2.63 Å) and 4 Pd at 2.65 Å [cuboctahedron]"}, "shortest_distances_of_other_pairs_Å": {"Co–Co": 3.74}, "lowest_mixture_of_other_formulas": [{"formula": "NiPd3", "space_group": "P4/mmm", "share_of_atoms": 0.5, "formation_energy_eV_per_atom": -0.023, "structure_is_by_analogy": true}, {"formula": "CoNi8", "space_group": "I4/mmm", "share_of_atoms": 0.321, "formation_energy_eV_per_atom": -0.007, "structure_is_from": "Alexandria"}, {"formula": "CoNi", "space_group": "Pmma", "share_of_atoms": 0.179, "formation_energy_eV_per_atom": -0.024, "structure_is_from": "our own calculations"}], "energy_above_that_mixture_meV_per_atom": 52}, "run_times": {"relaxation_and_ground_state": ["The learned potential PET-OMat, first guess at the structure, which DFT may not use (8 atoms): 11 s on 4 vCPUs (Intel Xeon).", "r²SCAN single point, 9 runs (8 atoms): from 8 s (100 k-points, spin-polarised) to 41 s (512 k-points, spin-polarised, light settings) on 4 vCPUs, summing to 3.6 min.", "r²SCAN single point, 8 runs (spin-polarised): from 11 s (16 atoms, 256 k-points, light settings) to 63 s (16 atoms, 480 k-points) on 16 vCPUs (AMD EPYC), summing to 4.4 min.", "r²SCAN relaxation, 5 runs (spin-polarised): from 14 s (8 atoms, 400 k-points, 5 steps) to 40 s (16 atoms, 200 k-points, 7 steps) on 16 vCPUs (AMD EPYC), summing to 2.1 min.", "r²SCAN single point, 2 runs (16 atoms, 256 k-points, spin-polarised, light settings): 36 to 50 s each on 16 vCPUs (AMD EPYC).", "r²SCAN single point with band energies (8 atoms, 1,024 k-points, bands at 223 k-points, spin-polarised): 23 s on 16 vCPUs (AMD EPYC).", "Together these used 2.5 vCPU-hours."]}}